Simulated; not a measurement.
{"formula": "Cs2KNaSn4", "space_group": "Cmcm", "property": "electric field gradients and quadrupole couplings", "method": {"name": "r²SCAN", "program": "dft", "known_error": "In our tests on 74 crystals, 83 quadrupole couplings of various elements lay typically 10% from the measured ones, and within 25% four times in five, though small ones can be far off."}, "notes": ["The gradients are for atoms at rest. Vzz is the tensor's principal value of largest size. A coupling is the size of eQVzz/h, for the isotope's tabulated quadrupole moment Q (Stone, IAEA, INDC(NDS)-0833, 2021). A site's number counts its element's sites in the structure's order.", "Spin–orbit coupling is left out, which can move the gradients at and beside Sn. In our tests it moved some heavy elements' by next to nothing, and Bi's in Bi₂Se₃ by over half.", "The remaining notes are on the crystal's structure and ground state.", "The gap in r²SCAN is typically 20 to 30% too narrow, by our tests."], "caution": "Some of these results are doubtful; see the notes after them.", "structure": {"cell": {"a": 7.225, "b": 17.599, "c": 10.7}, "sites": [["Cs", "8f", 0, 0.3905, 0.0625], ["K", "4c", 0, 0.7393, 0.25], ["Na", "4a", 0, 0, 0], ["Sn", "8f", 0, 0.1741, 0.1128], ["Sn", "8g", 0.2112, 0.0562, 0.25]], "relaxed_in": "r²SCAN", "starting_structure": "a calculated one, made by putting other elements into a structure from the Materials Project or the Crystallography Open Database and relaxing it with the learned potential PET-OMat"}, "values": {"sites": {"Cs": {"Vzz_1e21_V_per_m2": 3.28, "asymmetry": 0.95, "isotope": "133Cs", "quadrupole_coupling_size_MHz": 0.272, "highest_NQR_line_MHz": 0.053}, "K": {"Vzz_1e21_V_per_m2": -1.19, "asymmetry": 0.54, "isotope": "39K", "quadrupole_coupling_size_MHz": 1.73, "highest_NQR_line_MHz": 0.908}, "Na": {"Vzz_1e21_V_per_m2": -1.6, "asymmetry": 0.0, "Vzz_axis": "at 31° to its shortest bond (to Sn)", "isotope": "23Na", "quadrupole_coupling_size_MHz": 4.02, "highest_NQR_line_MHz": 2.01}, "Sn1": {"Vzz_1e21_V_per_m2": -2.23, "asymmetry": 0.79}, "Sn2": {"Vzz_1e21_V_per_m2": 6.82, "asymmetry": 0.8}}}, "ground_state": {"method": "r²SCAN", "program": "dft", "energy_above_hull_meV_per_atom": 25, "magnetic_order": "none"}, "notes_on_the_results": {"notes": ["Among the atoms of Na, Vzz lies along 2 different directions.", "Where the asymmetry is near 1, Vzz's sign and axis say little."]}, "run_times": {"this_property": ["r²SCAN single point with electric field gradients (16 atoms, 72 k-points): 30 s on 4 vCPUs (Intel Xeon)."]}}